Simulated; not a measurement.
{"formula": "In2GeF6", "space_group": "P-3m1", "property": "electric field gradients and quadrupole couplings", "method": {"name": "r²SCAN", "program": "dft", "known_error": "In our tests on 74 crystals, 83 quadrupole couplings of various elements lay typically 10% from the measured ones, and within 25% four times in five, though small ones can be far off."}, "notes": ["The gradients are for atoms at rest. Vzz is the tensor's principal value of largest size. A coupling is the size of eQVzz/h, for the isotope's tabulated quadrupole moment Q (Stone, IAEA, INDC(NDS)-0833, 2021).", "Spin–orbit coupling is left out, which can move the gradients at and beside In. In our tests it moved some heavy elements' by next to nothing, and Bi's in Bi₂Se₃ by over half.", "The remaining notes are on the crystal's structure and ground state.", "The gap of a halide in r²SCAN is typically 25 to 35% too narrow, by our tests."], "values": {"sites": {"In": {"Vzz_1e21_V_per_m2": 1.38, "asymmetry": 0.0, "Vzz_axis": "along c", "isotope": "115In", "quadrupole_coupling_size_MHz": 25.7, "highest_NQR_line_MHz": 4.29}, "Ge": {"Vzz_1e21_V_per_m2": 0.75, "asymmetry": 0.0, "isotope": "73Ge", "quadrupole_coupling_size_MHz": 3.56, "highest_NQR_line_MHz": 0.594}, "F": {"Vzz_1e21_V_per_m2": 12.9, "asymmetry": 0.14}}}, "structure": {"cell": {"a": 5.814, "c": 4.88}, "sites": [["In", "2d", "1/3", "2/3", 0.3021], ["Ge", "1a", 0, 0, 0], ["F", "6i", 0.1482, 0.8518, 0.7907]], "relaxed_in": "r²SCAN", "starting_structure": "a guess, made by putting other elements into another crystal's structure, and relaxing or resizing it with learned potentials"}, "ground_state": {"method": "r²SCAN", "program": "dft", "energy_above_hull_meV_per_atom": 163, "magnetic_order": "none"}, "notes_on_the_results": {"notes": ["By Löwdin's projections, In's p orbital along the axis of Vzz holds 0.16 electrons, and the two across it 0.18 each on average. These counts move charge from anions to cations, so they compare only between sites with like neighbours, and to about 0.03 electron. In our tests an imbalance of under 0.2 electron followed the gradient poorly."]}, "run_times": {"this_property": ["r²SCAN single point with electric field gradients (9 atoms, 384 k-points): 5 s on 4 vCPUs (AMD EPYC).", "r²SCAN single point (9 atoms, 384 k-points): 7 s on 4 vCPUs (AMD EPYC).", "Together these used 48 vCPU-seconds."]}}